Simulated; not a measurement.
{"formula": "SrBi4Ti4O15", "space_group": "Cmc2_1", "property": "refractive index and optical absorption", "method": {"name": "r²SCAN by independent particles, moved to HSE06's gap, without excitons, local fields, phonons or spin–orbit coupling", "program": "dft", "known_error": "In our tests on 54 crystals with direct gaps over 1.2 eV, it missed the refractive index measured below the gap by 3% on average, while Abbe numbers were about a quarter too high, and absorption near the edge was often only half the measured."}, "notes": ["If p, d or f levels of Bi form a band edge, spin–orbit coupling mixes them, which can brighten a weak or forbidden transition, though not one that parity forbids, and can shrink the spread between polarisations.", "The onsets share the error of HSE06's gap. In our tests on 35 oxides of early transition metals to which it gave over 4 eV, HSE06's gap was always wider than the measured one, mostly an edge of absorption, by 1.0 eV on average.", "The remaining notes are on the crystal's structure and ground state.", "With spin–orbit coupling a gap in r²SCAN is usually too narrow, so it needn't be nearer the real one than the gap without."], "caution": "Some of these results are doubtful; see the notes after them.", "values": {"refractive_index_at_long_wavelengths": 2.33, "electronic_permittivity": 5.42, "refractive_index_at_589_nm": 2.41, "refractive_index_at_589_nm_by_polarisation": {"along a": 2.4, "along b": 2.45, "along c": 2.38}, "birefringence_at_long_wavelengths": 0.056, "birefringence_at_589_nm": 0.067, "abbe_number": 23, "onset_of_direct_absorption_at_1_per_μm_eV": 4.27, "onset_above_band_gap_eV": 0.17, "onset_of_direct_absorption_at_10_per_μm_eV": 4.76, "direct_absorption_at_589_nm_per_μm": 0, "efficiency_of_an_ideal_solar_cell_0.5_μm_thick_by_direct_absorption_percent": 0.0}, "structure": {"cell": {"a": 40.734, "b": 5.464, "c": 5.511}, "sites": [["Sr", "4a", 0, 0.2446, -0.0098], ["Bi", "8b", 0.1019, 0.2465, 0.0404], ["Bi", "8b", 0.2189, 0.2747, 0.0687], ["Ti", "8b", 0.0478, 0.2504, 0.4886], ["Ti", "8b", 0.1509, 0.2495, 0.4901], ["O", "4a", 0, 0.2964, 0.458], ["O", "8b", 0.0428, 0.0215, 0.728], ["O", "8b", 0.0531, 0.4721, 0.1809], ["O", "8b", 0.0955, 0.1912, 0.441], ["O", "8b", 0.1371, 0.4832, 0.7332], ["O", "8b", 0.1473, 0.0363, 0.1839], ["O", "8b", 0.1934, 0.3081, 0.4766], ["O", "8b", 0.2499, 0.013, 0.2857]], "relaxed_in": "r²SCAN", "starting_structure": "a calculated one from the Materials Project"}, "ground_state": {"method": "r²SCAN", "program": "dft", "energy_above_hull_meV_per_atom": 3, "magnetic_order": "none"}, "notes_on_the_results": {"notes": ["Every transition is moved up by 1.13 eV, which makes the least direct gap 4.16 eV, as in HSE06. The band gap in HSE06 is 4.09 eV, and without phonons nothing is absorbed between the two.", "The transition across r²SCAN's least direct gap, at Γ, is forbidden or nearly so: its Kane energy 2|p|²/m is under 0.01 eV. The first transition at that point whose mean Kane energy is 1 eV or more lies 0.71 eV higher.", "Some polarisation reaches 1 per μm at 4.23 eV, and at 4.31 eV all of them do, a spread of 0.09 eV. By axis, it is first reached at 4.31 eV along a, 4.23 eV along b and 4.29 eV along c.", "Up to 11 eV, the mean ε₂, smoothed by 0.1 eV, has peaks of 8.5 at 6.0 eV and 8.1 at 7.8 eV.", "Spin–orbit coupling, which is left out, narrows the least direct gap by 0.40 eV, and may move the onsets by as much.", "The remaining notes are on the crystal's structure and ground state.", "The ground state's band edges weren't searched for again with spin–orbit coupling, so its gap with that may be too wide.", "Without spin–orbit coupling, a wide gap in r²SCAN of an oxide of Bi is typically within about 10% of the measured edge of absorption."]}, "run_times": {"this_property": ["HSE06 single point with band energies (48 atoms, 20 k-points, bands at 5 k-points): 1.7 min on 32 vCPUs (AMD EPYC).", "r²SCAN single point with independent-particle optics (48 atoms, 30 k-points, 393 bands, k·p interpolation between the k-points): 6.3 min on 16 vCPUs (Intel Xeon).", "r²SCAN single point with independent-particle optics (48 atoms, 30 k-points, 1 k-point for the optics, 123 empty bands): 1.7 min on 16 vCPUs (Intel Xeon).", "Together these used 3.0 vCPU-hours."]}}